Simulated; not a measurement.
{"formula": "ZrSnS3", "space_group": "Pnma", "property": "relaxed structure and ground state", "method": {"name": "r²SCAN+D4", "program": "dft", "in_general": "The crystal is relaxed with density functional theory in a plane-wave PAW code, using r²SCAN+D4, with spin. That is r²SCAN, a meta-GGA functional, with the D4 correction for dispersion forces. DFT starts from a learned potential's guess (PET-MAD or PET-OMat) where that lies near the starting structure, and from the starting structure too where the guess goes far. A few collinear magnetic orders are tried wherever a moment survives, and the relaxation keeps the starting symmetry unless such an order lowers it. All this is at 0 K, for perfectly ordered crystals, without zero-point energy, spin–orbit coupling or a Hubbard U. D4 adds an attraction between pairs of atoms, whose strength goes by their elements, their numbers of neighbours and their estimated charges, and a term for triples. For many elements the pairs' strength can change abruptly with the number of neighbours, which put steps of up to 40 meV per atom in the energies of their measured crystals as we scaled the cells. Such steps turned up with Be, Na, Mg, K, Ca, Cr, Mn, Fe, Co, Ni, Rb, Sr, Tc, Ru, Pd, In, Sn, Cs, Ba, Eu, Re, Os, Tl and Pb, though seldom with some of them. Smaller ones, of up to about 7 meV per atom, also turned up with some of the other elements, most often Mo and W."}, "notes": ["The dispersion term of r²SCAN+D4 can change abruptly with an atom's number of neighbours. As we scaled measured crystals' cells, this put steps of up to 7 meV per atom in the energies of some with Sn. We didn't check this crystal or its elements' references for such a step. One could make its cell and energy wrong."], "structure": {"cell": {"a": 9.36, "b": 3.733, "c": 13.905}, "sites": [["Zr", "4c", 0.161, 0.25, 0.0485], ["Sn", "4c", 0.0478, 0.25, 0.6707], ["S", "4c", 0.0115, 0.25, 0.8928], ["S", "4c", 0.172, 0.25, 0.4936], ["S", "4c", 0.2706, 0.25, 0.2159]], "relaxed_in": "r²SCAN+D4", "starting_structure": "a measured one from the Crystallography Open Database", "before_relaxation": {"space_group": "Pnma", "cell": {"a": 9.188, "b": 3.717, "c": 13.839}, "sites": [["Zr", "4c", 0.1638, 0.25, 0.0495], ["Sn", "4c", 0.0367, 0.25, 0.6715], ["S", "4c", 0.0123, 0.25, 0.8924], ["S", "4c", 0.1682, 0.25, 0.4918], ["S", "4c", 0.2742, 0.25, 0.2166]]}}, "values": {"volume_Å3_per_atom": 24.29, "density_g_per_cm3": 4.18, "formation_energy_eV_per_atom": -1.303, "band_gap_eV": 1.19, "least_direct_gap_eV": 1.19, "magnetic_order": "none"}, "measured": ["Measured at 295 K: a = 9.188 Å, b = 3.717 Å and c = 13.839 Å (Meetsma et al., Acta Crystallographica C, 1993; COD 2001131). The relaxed volume is 2.8% larger. In the measured cell, the relaxed fractional coordinates put every atom within 0.11 Å of its measured place."], "notes_on_the_results": {"notes": ["Relaxed ZrSnS₃: space group Pnma, 20 atoms in the primitive cell, 24.29 Å³ per atom, 4.18 g/cm³", "Neighbours: Zr has 6 S at 2.54 to 2.60 Å [ZrS₆ octahedron, angles 86 to 95°]. Sn has 4 S (2 at 2.60, 1 at 2.72 and 1 at 3.11 Å) [SnS₄, all to one side, with angles of 80, 87, 92 and 161°; 2 more S at 3.60 Å]. S1 has 3 Zr (1 at 2.58 and 2 at 2.60 Å) and 1 Sn at 3.11 Å. S2 has 2 Zr at 2.55 Å and 1 Sn at 2.72 Å. S3 has 1 Zr at 2.54 Å and 2 Sn at 2.60 Å. The shortest Zr–Sn distance is 3.71 Å, Zr–Zr 3.73 Å and Sn–Sn 3.73 Å.", "The strongest bonds, judged by their lengths, form chains, and the shortest contact between those is Sn–S at 3.11 Å.", "DFT ends in this structure both from the starting structure and from a learned potential's guess.", "Formation energy: −1.303 eV per atom, from ω-Zr (space group P6/mmm; r²SCAN+D4 puts this form 13 meV per atom lower than hcp Zr), grey Sn (space group Fd-3m) and orthorhombic S₈ (space group Fddd).", "Magnetism: no moments survive from a start with parallel spins.", "Band gap (r²SCAN+D4): 1.19 eV, direct, at a point near k = (0.2, 0, 0). Here k is in the reciprocal axes of the conventional cell."]}, "run_times": {"this_calculation": ["r²SCAN+D4 single point, 2 runs (20 atoms, 20 k-points, spin-polarised): 22 to 23 s each on 4 vCPUs (AMD EPYC).", "r²SCAN+D4 relaxation, 2 runs (20 atoms): 8 s (84 k-points, 3 steps) and 16 s (20 k-points, 9 steps) on 16 vCPUs.", "r²SCAN+D4 relaxation, 2 runs (20 atoms, 16 k-points): 18 s (5 steps) and 28 s (6 steps) on 4 vCPUs (AMD EPYC).", "r²SCAN+D4 single point with band energies (20 atoms, 20 k-points, bands at 93 k-points): 12 s on 16 vCPUs (AMD EPYC).", "r²SCAN+D4 single point with band energies (20 atoms, 20 k-points, bands at 14 k-points): 13 s on 4 vCPUs (AMD EPYC).", "Together these used 17 vCPU-minutes."]}}